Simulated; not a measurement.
{"formula": "Ca2MnVO6", "space_group": "P-1", "property": "electric field gradients and quadrupole couplings", "method": {"name": "r²SCAN+U (U = 1.7 eV on Mn and 1 eV on V)", "program": "dft", "known_error": "In our tests on 74 crystals, none a known magnet or with a U, 83 quadrupole couplings lay typically 10% from the measured ones, but small ones can be far off, and in four salts with nearly degenerate d orbitals Fe's Mössbauer splittings were mostly 1.6 to 3 times too large."}, "notes": ["The gradients are for atoms at rest. Vzz is the tensor's principal value of largest size. A coupling is the size of eQVzz/h, for the isotope's tabulated quadrupole moment Q (Stone, IAEA, INDC(NDS)-0833, 2021). A site's number counts its element's sites in the structure's order.", "The gradients are those of the magnetic state, whose order, uneven filling of the orbitals or slight distortion can give a site a gradient or an asymmetry that the structure's symmetry forbids. Where it makes a site's atoms differ, the largest is given. An NQR line leaves out the hyperfine field of that order, which would split it.", "The remaining notes are on the crystal's structure and ground state.", "r²SCAN+U can choose the wrong magnetic order, or give one to a crystal that really has none.", "With a U, an order of the d orbitals can distort a crystal far more than it really does."], "caution": "Some of these results are doubtful; see the notes after them.", "structure": {"cell": {"a": 5.36, "b": 5.469, "c": 7.422, "alpha": 89.66, "beta": 89.68, "gamma": 87.01}, "sites": [["Ca", "2i", 0.004, 0.5492, 0.2492], ["Ca", "2i", 0.4888, 0.046, 0.2497], ["Mn", "1a", 0, 0, 0], ["Mn", "1h", 0.5, 0.5, 0.5], ["V", "1b", 0, 0, 0.5], ["V", "1e", 0.5, 0.5, 0], ["O", "2i", 0.0783, 0.0188, 0.7484], ["O", "2i", 0.1839, 0.2696, 0.4577], ["O", "2i", 0.2285, 0.3138, 0.0379], ["O", "2i", 0.2912, 0.7938, 0.4589], ["O", "2i", 0.2958, 0.7907, 0.0408], ["O", "2i", 0.4234, 0.5216, 0.7515]], "relaxed_in": "r²SCAN+U (U = 1.7 eV on Mn and 1 eV on V)", "starting_structure": "a calculated one from the Alexandria database"}, "values": {"sites": {"Ca1": {"Vzz_1e21_V_per_m2": -2.06, "asymmetry": 0.87, "isotope": "43Ca", "quadrupole_coupling_size_MHz": 2.03, "highest_NQR_line_MHz": 0.4}, "Ca2": {"Vzz_1e21_V_per_m2": -2.13, "asymmetry": 0.4, "isotope": "43Ca", "quadrupole_coupling_size_MHz": 2.1, "highest_NQR_line_MHz": 0.444}, "Mn1": {"Vzz_1e21_V_per_m2": -3.14, "asymmetry": 0.09, "isotope": "55Mn", "quadrupole_coupling_size_MHz": 25.1, "highest_NQR_line_MHz": 7.51}, "Mn2": {"Vzz_1e21_V_per_m2": -3.07, "asymmetry": 0.13, "isotope": "55Mn", "quadrupole_coupling_size_MHz": 24.5, "highest_NQR_line_MHz": 7.32}, "V1": {"Vzz_1e21_V_per_m2": -5.65, "asymmetry": 0.04, "Vzz_axis": "towards a neighbouring O", "isotope": "51V", "quadrupole_coupling_size_MHz": 7.11, "highest_NQR_line_MHz": 1.52}, "V2": {"Vzz_1e21_V_per_m2": -5.83, "asymmetry": 0.11, "Vzz_axis": "towards a neighbouring O", "isotope": "51V", "quadrupole_coupling_size_MHz": 7.33, "highest_NQR_line_MHz": 1.57}, "O1": {"Vzz_1e21_V_per_m2": 6.43, "asymmetry": 0.1, "isotope": "17O", "quadrupole_coupling_size_MHz": 3.98, "highest_NQR_line_MHz": 1.19}, "O2": {"Vzz_1e21_V_per_m2": 2.56, "asymmetry": 0.52, "isotope": "17O", "quadrupole_coupling_size_MHz": 1.58, "highest_NQR_line_MHz": 0.453}, "O3": {"Vzz_1e21_V_per_m2": 2.56, "asymmetry": 0.49, "isotope": "17O", "quadrupole_coupling_size_MHz": 1.59, "highest_NQR_line_MHz": 0.456}, "O4": {"Vzz_1e21_V_per_m2": 6.25, "asymmetry": 0.28, "isotope": "17O", "quadrupole_coupling_size_MHz": 3.87, "highest_NQR_line_MHz": 1.14}, "O5": {"Vzz_1e21_V_per_m2": 6.33, "asymmetry": 0.07, "isotope": "17O", "quadrupole_coupling_size_MHz": 3.92, "highest_NQR_line_MHz": 1.17}, "O6": {"Vzz_1e21_V_per_m2": 6.36, "asymmetry": 0.06, "isotope": "17O", "quadrupole_coupling_size_MHz": 3.94, "highest_NQR_line_MHz": 1.18}}}, "ground_state": {"method": "r²SCAN+U", "program": "dft", "energy_above_hull_meV_per_atom": 68, "magnetic_order": "antiferromagnetic"}, "notes_on_the_results": {"notes": ["By Löwdin's projections, V1's d orbitals hold 3.13 electrons, and dxy + dx²−y² − (dxz + dyz)/2 − dz² is −0.08, with z along the axis of Vzz; V2's d orbitals hold 3.13 electrons, and dxy + dx²−y² − (dxz + dyz)/2 − dz² is −0.08, with z along the axis of Vzz. These counts move charge from anions to cations, so they compare only between sites with like neighbours, and to about 0.03 electron. A positive imbalance makes Vzz more positive, but uneven p orbitals, which aren't counted, often outweigh it.", "At Ca1, Ca2, Mn1, Mn2, O1, O2, O3, O4, O5 and O6, a coarser mesh of k-points may change the gradient by up to a quarter, or by 0.04 × 10²¹ V/m² where it is small.", "Where the asymmetry is near 1, Vzz's sign and axis say little.", "The remaining notes are on the crystal's structure and ground state.", "The crystal's relaxation began in space group P2_1/c with 20 atoms in the primitive cell, and didn't keep that symmetry.", "Against the structure on which the magnetic orders were first compared, the lowest one's relaxation strains the crystal by up to 2.8% and shifts atoms by up to 0.09 Å.", "The electrons with a U may settle in several states, and this is the lowest that a search found in this cell.", "The crystal comes out as a metal with its U, which suits insulators: a U favours moments, and an order of charges or orbitals that would open a gap can be missed."]}, "run_times": {"this_property": ["r²SCAN+U single point with electric field gradients, 2 runs (40 atoms, spin-polarised): 2.5 min (128 k-points) and 9.2 min (250 k-points) on 16 vCPUs (AMD EPYC).", "r²SCAN+U single point (40 atoms, 200 k-points, spin-polarised): 4.7 min on 16 vCPUs (AMD EPYC).", "Together these used 4.4 vCPU-hours."]}}